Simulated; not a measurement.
{"formula": "Cs2NpB2O7", "space_group": "C2/c", "property": "relaxed structure and formation energy", "method": {"name": "r²SCAN", "program": "dft", "known_error": "On compounds of Pa to Cm in our tests, with or without rVV10, it missed over 50 measured formation enthalpies by 0.07 to 0.08 eV per atom and 147 volumes by 2.2% on average."}, "notes": ["A learned potential took the relaxation's first steps, and DFT finished it. No distortion of lower symmetry was looked for, except any that an order of spins or orbitals brings, so the crystal may be unstable against one.", "The values with spin–orbit coupling rest on a further run, with no atom moved and the spins started along c. All the others leave it out. With Pa to Cm we haven't tested the coupling's effect on the formation energy against measurement, and it can differ much between functionals and between programs.", "The hull is built from a list of measured and predicted phases of these elements, in the same method. Most of those were relaxed by a learned potential and then loosely by DFT, which in a few left the potential's cell as it was.", "In our tests the cohesive energies of Th to Cm missed by up to 1 eV per atom.", "A label such as O1 counts that element's sites, in the structure's order.", "The formation energy is relative to bcc Cs, α-Np, α-rhombohedral B and O₂ molecules.", "Our list of phases has no other structure of this formula, so none was compared.", "A partly filled 5f shell has several states in r²SCAN, and a calculation can end in one that is up to 0.1 eV per atom above the lowest, with another gap and another ranking of the magnetic orders.", "The moments on neptunium are the spins alone, without the orbital moment, which opposes the spin and is usually as large or larger. The real moments on neptunium, and their order, may be quite different, or they may vanish.", "Neptunium has no stable isotope, so this crystal is radioactive.", "With spin–orbit coupling a gap in r²SCAN is usually too narrow, so it needn't be nearer the real one than the gap without.", "r²SCAN can choose the wrong magnetic order, or give one to a crystal that really has none."], "caution": "Some of these results are doubtful; see the notes after them.", "structure": {"cell": {"a": 13.165, "b": 5.325, "c": 13.334, "beta": 117.14}, "sites": [["Cs", "8f", 0.1027, 0.2191, 0.6505], ["Np", "4c", 0.25, 0.25, 0], ["B", "8f", 0.0871, 0.2577, 0.3527], ["O", "4e", 0, 0.1712, 0.25], ["O", "8f", 0.119, 0.4981, 0.8678], ["O", "8f", 0.1343, 0.0768, 0.4334], ["O", "8f", 0.1888, 0.3045, 0.0962]], "relaxed_in": "r²SCAN", "before_relaxation": {"source": "a guess, made by putting other elements into another crystal's structure, and relaxing or resizing it with learned potentials", "space_group": "C2/c", "cell": {"a": 13.521, "b": 5.267, "c": 13.498, "beta": 118.74}, "sites": [["Cs", "8f", 0.1004, 0.2152, 0.6521], ["Np", "4c", 0.25, 0.25, 0], ["B", "8f", 0.0876, 0.2581, 0.353], ["O", "4e", 0, 0.1678, 0.25], ["O", "8f", 0.119, 0.495, 0.8655], ["O", "8f", 0.1346, 0.078, 0.4359], ["O", "8f", 0.1924, 0.3135, 0.0963]]}}, "values": {"formation_energy_eV_per_atom": -2.709, "energy_above_hull_meV_per_atom": 0, "cohesive_energy_eV_per_atom": 5.88, "band_gap_eV": 1.77, "gap_is_direct": false, "least_direct_gap_eV": 1.79, "density_g_per_cm3": 5.08, "volume_Å3_per_atom": 17.33, "magnetic_order": "ferromagnetic", "kind_of_order_is_decided_in_this_method": false, "net_moment_μB_per_formula_unit": 1.0, "formation_energy_with_spin_orbit_eV_per_atom": -2.725, "band_gap_with_spin_orbit_eV": 1.37, "dimensions_of_bonding": 3, "is_polar": false, "nearest_neighbours_Å": {"B–O": 1.35, "Np–O": 1.82, "Cs–O": 3.0}, "neighbours": {"Cs": "9 O (8 at 3.00 to 3.24 and 1 at 3.77 Å) [3 more O at 3.93 to 3.97 Å]", "Np": "6 O (2 at 1.82, 2 at 2.21 and 2 at 2.25 Å, the nearest two 180° apart) [NpO₆ octahedron, uneven bonds]", "B": "3 O (1 at 1.35, 1 at 1.37 and 1 at 1.40 Å)", "O1": "2 B at 1.40 Å (142° apart) and 2 Cs at 3.09 Å", "O2 and O3": "1 B at 1.35 to 1.37 Å, 1 Np at 2.21 to 2.25 Å and 2 Cs at 3.18 to 3.21 Å", "O4": "1 Np at 1.82 Å and 4 Cs (3 at 3.00 to 3.24 and 1 at 3.77 Å)"}, "shortest_distances_of_other_pairs_Å": {"Cs–B": 3.55}, "lowest_mixture_of_other_formulas": [{"formula": "CsB3O5", "space_group": "P2_12_12_1", "share_of_atoms": 0.5, "formation_energy_eV_per_atom": -2.592, "structure_is_from": "the Materials Project"}, {"formula": "Cs2Np2O7", "space_group": "Pbam", "share_of_atoms": 0.306, "formation_energy_eV_per_atom": -2.848, "structure_is_by_analogy": true}, {"formula": "Cs2NpO4", "space_group": "I4/mmm", "share_of_atoms": 0.194, "formation_energy_eV_per_atom": -2.701, "structure_is_from": "the Materials Project"}], "energy_above_that_mixture_meV_per_atom": -18}, "notes_on_the_results": {"notes": ["The lowest orders that were compared lie within 1 meV per magnetic atom of each other, so in this method the crystal would order only below about 10 K, if at all, unless other pairs of spins couple more strongly.", "Through its 6 O, Np shares corners with 4 B. Through its 3 O, B shares corners with 2 Np and 1 B (B–O–B 142°). That count leaves out Cs.", "The relaxed crystal is itself among the listed phases, one built by analogy with a form of Cs₂UB₂O₇.", "The magnetic order is undecided, since the lowest states are too close to rank with confidence.", "The band gap is indirect, from the zone-boundary point k = (1, 0, 0) to the zone-boundary point k = (0.5, 0.5, −0.5). Both edges of the gap belong to the majority spin. The least direct gap within one spin lies at the zone-boundary point k = (0.5, 0.5, −0.5). r²SCAN puts the filled 5f levels of neptunium too high and the empty ones too low, so the real gap may be much wider than r²SCAN's, as it was by 1.5 to 2 eV in our tests of three dioxides. Here k is in the reciprocal axes of the conventional cell."]}, "run_times": {"relaxation_and_ground_state": ["The learned potential PET-OMat, first guess at the structure, which DFT may not use (24 atoms): 12 s on 4 vCPUs (Intel Xeon).", "r²SCAN single point, 25 runs (spin-polarised): from 13 s (24 atoms, 30 k-points, light settings) to 2.0 min (24 atoms, 120 k-points) on 16 vCPUs, summing to 20 min.", "r²SCAN single point, 2 runs (24 atoms, 25 k-points, light settings): 14 s and 40 s (spin-polarised) on 4 vCPUs (Intel Xeon).", "r²SCAN relaxation (24 atoms, 25 k-points, spin-polarised, 11 steps): 2.4 min on 16 vCPUs (Intel Xeon).", "r²SCAN single point with band energies, 3 runs (24 atoms, spin-polarised): from 29 s (25 k-points, bands at 14 k-points) to 62 s (120 k-points, bands at 21 k-points) on 16 vCPUs, summing to 2.3 min.", "r²SCAN+SOC single point with band energies, 2 runs (24 atoms, 25 k-points): 3.5 min (bands at 14 k-points) and 26 min (with a search for the band edges over many further k-points) on 16 vCPUs (Intel Xeon).", "Together these used 14 vCPU-hours."]}}